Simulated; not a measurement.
{"formula": "BaPt2SbAs", "space_group": "P2_1/m", "property": "relaxed structure and formation energy", "method": {"name": "r²SCAN", "program": "our DFT code", "known_error": "On compounds other than oxides and halides in our tests, it missed measured formation enthalpies by 0.06 eV per atom and volumes by 1.6% on average. Its competing phases and elements may have used any of our builds. Put on one zero, their energies agreed within 0.13 meV per atom in nine of ten, but about one magnetic run in fifty ended in another state."}, "notes": ["A learned potential took the relaxation's first steps, and DFT finished it. No distortion of lower symmetry was looked for, except any that an order of spins or orbitals brings, so the crystal may be unstable against one.", "The values with spin–orbit coupling rest on a further run, with no atom moved. All the others leave it out. In our tests on six compounds, our DFT code and VASP differed by 0.01 eV per atom on average in the coupling's effect on the formation energy.", "The hull is built from a list of measured and predicted phases of these elements, in the same method. Most of those were relaxed by a learned potential and then loosely by DFT, which in a few left the potential's cell as it was.", "In our tests the cohesive energies of 22 transition metals missed by 0.4 eV per atom on average, and a compound carries its elements' errors in proportion.", "The states at the Fermi level are averaged over about 0.1 eV.", "A label such as Pt1 counts that element's sites, in the structure's order.", "Our list of phases has no other structure of this formula, so none was compared."], "structure": {"cell": {"a": 4.73, "b": 4.665, "c": 10.316, "beta": 91.62}, "sites": [["Ba", "2e", 0.2423, 0.25, 0.2621], ["Pt", "2e", 0.254, 0.25, 0.6004], ["Pt", "2e", 0.8027, 0.25, 0.0025], ["Sb", "2e", 0.2874, 0.25, 0.8726], ["As", "2e", 0.7504, 0.25, 0.5002]], "relaxed_in": "r²SCAN", "before_relaxation": {"source": "a calculated one from the Open Quantum Materials Database", "space_group": "P2_1/m", "cell": {"a": 4.739, "b": 4.648, "c": 10.386, "beta": 91.74}, "sites": [["Ba", "2e", 0.2414, 0.25, 0.2611], ["Pt", "2e", 0.254, 0.25, 0.6045], ["Pt", "2e", 0.7996, 0.25, 0.0024], ["Sb", "2e", 0.2867, 0.25, 0.871], ["As", "2e", 0.7493, 0.25, 0.5017]]}}, "values": {"formation_energy_eV_per_atom": -0.907, "energy_above_hull_meV_per_atom": 0, "cohesive_energy_eV_per_atom": 4.67, "band_gap_eV": 0.0, "states_at_fermi_level_per_eV_per_atom": 0.49, "unenhanced_sommerfeld_coefficient_mJ_per_K2_per_mol_of_atoms": 1.15, "density_g_per_cm3": 10.57, "volume_Å3_per_atom": 22.75, "magnetic_order": "none", "formation_energy_with_spin_orbit_eV_per_atom": -0.881, "band_gap_with_spin_orbit_eV": 0.0, "states_at_fermi_level_with_spin_orbit_per_eV_per_atom": 0.49, "dimensions_of_bonding": 3, "is_polar": false, "nearest_neighbours_Å": {"Pt–As": 2.55, "Pt–Sb": 2.69, "Ba–Pt": 3.34}, "neighbours": {"Ba": "9 Pt at 3.34 to 3.82 Å, 4 As (2 at 3.38, 1 at 3.39 and 1 at 3.43 Å) and 4 Sb (2 at 3.54 and 2 at 3.67 Å) [1 more Sb at 4.03 Å]", "Pt1": "4 As (2 at 2.55, 1 at 2.57 and 1 at 2.59 Å), 1 Sb at 2.81 Å and 5 Ba (1 at 3.49, 2 at 3.60 and 2 at 3.63 Å)", "Pt2": "4 Sb (1 at 2.69, 2 at 2.70 and 1 at 2.75 Å), 2 Pt at 2.99 Å and 4 Ba (1 at 3.34, 2 at 3.59 and 1 at 3.82 Å) [2 more Pt at 3.69 Å]", "Sb": "5 Pt at 2.69 to 2.81 Å and 4 Ba (2 at 3.54 and 2 at 3.67 Å) [1 more Ba at 4.03 Å]", "As": "4 Pt (2 at 2.55, 1 at 2.57 and 1 at 2.59 Å) and 4 Ba (2 at 3.38, 1 at 3.39 and 1 at 3.43 Å) [AsPt₄Ba₄ triangular dodecahedron]"}, "lowest_mixture_of_other_formulas": [{"formula": "BaPt2Sb2", "space_group": "C2/m", "share_of_atoms": 0.5, "formation_energy_eV_per_atom": -0.897, "structure_is_from": "our own calculations"}, {"formula": "BaPt4As6", "space_group": "C2/c", "share_of_atoms": 0.233, "formation_energy_eV_per_atom": -0.776, "structure_is_from": "the Materials Project"}, {"formula": "BaPtAs", "space_group": "P2_13", "share_of_atoms": 0.2, "formation_energy_eV_per_atom": -1.157, "structure_is_from": "the Materials Project"}, {"formula": "Ba2Pt8As", "space_group": "Amm2", "share_of_atoms": 0.067, "formation_energy_eV_per_atom": -0.677, "structure_is_by_analogy": true}], "energy_above_that_mixture_meV_per_atom": -1}, "notes_on_the_results": {"notes": ["Through its 4 As, Ba shares a face with 1 Pt, edges with 4 Ba and 4 Pt, and corners with 4 Ba (Ba–As–Ba 87 to 88°) and 4 Pt. Through its 4 As, Pt1 shares a face with 1 Ba, edges with 4 Ba and 4 Pt, and corners with 4 Ba and 4 Pt (Pt–As–Pt 132 to 133°). That count leaves out Sb.", "The formation energy is relative to bcc Ba, fcc Pt, rhombohedral Sb and black As (not its usual form).", "The relaxed crystal is itself among the listed phases, one from OQMD.", "No lower state came from starting with parallel spins."]}, "run_times": {"relaxation_and_ground_state": ["The learned potential PET-MAD, first guess at the structure, which DFT may not use (10 atoms): 16 s on 4 vCPUs (Intel Xeon).", "Our DFT code, r²SCAN single point, 2 runs (10 atoms): 13 s (144 k-points, light settings) and 17 s (50 k-points, spin-polarised) on 4 vCPUs (AMD EPYC).", "Our DFT code, r²SCAN single point, 3 runs (10 atoms): from 7 s (144 k-points, spin-polarised, light settings) to 14 s (384 k-points) on 16 vCPUs (AMD EPYC), summing to 30 s.", "Our DFT code, r²SCAN relaxation, 2 runs (10 atoms): 17 s (160 k-points, 6 steps) and 24 s (384 k-points, 5 steps) on 16 vCPUs (AMD EPYC).", "Our DFT code, r²SCAN single point with band energies (10 atoms, 196 k-points, bands at 283 k-points): 18 s on 16 vCPUs (AMD EPYC).", "Our DFT code, r²SCAN single point with density of states (10 atoms, 96 k-points, 768-point k-mesh for the density of states): 75 s on 16 vCPUs (AMD EPYC).", "Our DFT code, r²SCAN+SOC single point with density of states (10 atoms, 96 k-points, 768-point k-mesh for the density of states): 52 s on 16 vCPUs (AMD EPYC).", "Together these used 61 vCPU-minutes."]}}